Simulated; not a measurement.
{"material": "amorphous C₉₄Si₆ at 2.103 g/cm³", "family": "covalent amorphous films", "design": {"base": "C", "second": "Si", "second_percent": 6, "third": null, "third_percent": 0, "fourth": null, "fourth_percent": 0, "packing": 64}, "nominal_atomic_percent": {"C": 94.0, "Si": 6.0}, "method": "One cell of this glass, which learned potentials quenched from the melt and DFT then relaxed. One cell's values scatter about the glass's. Springs hindered gas molecules from forming while it was hot, and where there is Si they also hinder any O from bonding to C or H. The density is an input. So fast a quench leaves far more dangling bonds than a real film has, and the composition may really crystallise or unmix. VASP then calculated the cells in r²SCAN+rVV10 at one k-point, without spin. A cell counts as relaxed if no force is over 0.15 eV/Å. A learned potential proposes how the ions follow a strain or a field, and directions in which it slides are pinned. That can leave one cell's modulus a fifth too high. The moduli are Voigt's averages, an upper bound. Neighbours are counted within 0.4 Å of the sum of their covalent radii but not across four-membered rings, and their means are over the atoms other than hydrogen. The mean bond length averages each kind of bond's median, and leaves out bonds to hydrogen. The formation energy is from the elements' crystals and molecules, whose runs had their own cutoff and k-meshes, with no correction. The electrons' responses are plain r²SCAN's. The spectrum is of independent electrons on a finer mesh, with the empty bands raised by HSE06's shift. The index is at 633 nm, from ε∞ in a finite field, with that spectrum's dispersion. A defect's absorption can pull a cell's index below √ε∞.", "check_against_measurements": {"summary": "Against measurements on deposited films, at their measured densities, this method's mean error, and its root-mean-square error in a change, were: Young's modulus 15% high and 31% (9 cases, and 4 with no value); index 31% high and 76% (10 cases, and 7 with no value); dielectric constant κ 4% low and 23% (13 cases, and 1 with no value). Over amorphous materials of all sorts, they were 1% high and 2% for 50 bond lengths, and 1% high and 13% for 53 coordination numbers. The index did no better than predicting no change. No formation energy or thermal conductivity was compared.", "properties": {"Young's modulus": {"bar": "missed, with an error in a change of 31%, against a bar of 22% and 143% for predicting no change", "least_change_taken_as_resolved": "37%"}, "dielectric constant κ": {"bar": "missed, with an error in a change of 23%, against a bar of 15% and 40% for predicting no change", "least_change_taken_as_resolved": "27%"}, "mean bond length": {"bar": "missed, with an error in a change of 2.7% among films, against a bar of 2% and 22% for predicting no change", "least_change_taken_as_resolved": "4%"}, "mean coordination number": {"bar": "missed, with an error in a change of 13% (15% among films), against a bar of 10% and 69% for predicting no change", "least_change_taken_as_resolved": "17%"}}, "failed": {"refractive index": "an error in a change of 76%, against a bar of 3.5% and 18% for predicting no change"}}, "atoms_in_the_cell": {"C": 94, "Si": 6}, "density_g_per_cm3": 2.103, "youngs_modulus_gpa": 222.376, "mean_coordination": 3.06, "mean_bond_length_angstrom": 1.509, "formation_energy_ev_per_atom": 0.598, "pressure_gpa": -0.283, "bulk_modulus_gpa": 160.247, "shear_modulus_gpa": 87.638, "failures": [], "structure_from_the_learned_potential": {"cubic_cell_side_angstrom": 10.081, "positions_angstrom": {"C": [[4.91, 3.522, 6.6], [7.68, 0.457, 4.229], [8.623, 8.094, 1.197], [7.965, 4.039, 8.739], [5.6, 8.049, 9.278], [3.478, 7.612, 0.427], [3.432, 9.86, 3.775], [4.352, 8.516, 9.886], [1.041, 4.616, 9.405], [6.628, 7.377, 2.372], [5.734, 4.523, 4.555], [9.142, 3.335, 5.12], [8.958, 9.046, 7.266], [5.132, 4.718, 7.309], [3.778, 6.19, 0.618], [8.995, 4.76, 1.318], [4.485, 9.924, 4.73], [9.083, 8.802, 8.613], [0.146, 6.687, 4.182], [5.671, 7.899, 7.845], [9.619, 8.339, 2.474], [4.145, 5.045, 8.362], [8.511, 9.571, 0.792], [5.998, 5.663, 5.364], [7.848, 1.096, 7.472], [4.552, 2.281, 4.533], [3.156, 5.944, 3.155], [3.61, 2.241, 3.489], [9.673, 7.569, 8.989], [1.842, 9.477, 0.81], [1.818, 4.416, 4.701], [5.115, 3.443, 5.179], [4.445, 1.962, 8.692], [7.238, 7.477, 1.105], [1.394, 5.255, 5.785], [6.624, 8.536, 3.257], [3.514, 5.58, 1.852], [3.035, 4.982, 7.678], [0.006, 7.012, 6.633], [3.028, 8.511, 3.558], [9.407, 8.145, 6.305], [1.82, 5.127, 7.158], [1.264, 3.63, 0.072], [8.133, 3.688, 1.126], [7.796, 3.224, 9.888], [3.046, 7.28, 3.564], [9.574, 7.918, 3.912], [6.17, 4.746, 3.18], [4.163, 5.131, 9.821], [8.328, 0.043, 6.667], [7.129, 1.455, 1.237], [4.741, 2.349, 7.337], [2.797, 0.316, 0.282], [4.747, 1.102, 5.25], [9.762, 4.833, 2.56], [7.488, 2.283, 6.788], [7.536, 0.223, 1.682], [0.348, 5.988, 2.89], [4.543, 0.544, 8.72], [8.461, 9.785, 9.451], [1.591, 2.486, 0.779], [2.898, 1.049, 3.233], [3.94, 9.84, 9.721], [7.186, 6.46, 8.8], [4.874, 0.031, 7.435], [8.811, 3.815, 6.295], [2.83, 4.654, 3.796], [0.915, 5.472, 8.305], [2.219, 8.114, 0.878], [5.162, 8.834, 6.884], [3.796, 2.571, 9.817], [9.086, 8.617, 5.021], [7.233, 9.791, 3.044], [7.937, 3.556, 7.351], [5.934, 5.699, 6.738], [8.331, 9.838, 5.225], [3.263, 3.563, 2.915], [5.241, 8.834, 5.425], [3.993, 3.848, 0.363], [3.627, 4.142, 1.717], [6.248, 6.698, 4.502], [0.163, 6.679, 8.026], [6.423, 6.719, 7.636], [6.1, 8.079, 4.564], [6.679, 7.339, 9.861], [7.506, 1.828, 9.967], [0.448, 6.244, 5.515], [4.918, 1.16, 6.617], [9.486, 7.101, 0.286], [7.918, 0.894, 8.94], [6.386, 6.189, 3.151], [2.734, 1.758, 0.289], [8.829, 5.736, 0.298], [8.056, 5.42, 9.195]], "Si": [[1.223, 1.764, 2.518], [7.634, 2.253, 4.721], [7.028, 3.101, 2.471], [0.363, 3.564, 3.853], [0.182, 9.943, 1.714], [0.759, 7.21, 1.572]]}}, "structure_relaxed_by_dft": {"cubic_cell_side_angstrom": 10.081, "positions_angstrom": {"C": [[5.079, 3.403, 6.645], [7.429, 0.448, 4.321], [8.579, 8.053, 1.193], [8.0, 4.007, 8.734], [5.511, 7.934, 9.255], [3.418, 7.563, 0.433], [3.336, 9.855, 3.777], [4.285, 8.445, 9.866], [1.223, 4.669, 9.302], [6.506, 7.393, 2.307], [5.727, 4.494, 4.48], [9.2, 3.85, 5.185], [8.885, 9.037, 7.267], [4.885, 4.725, 7.199], [3.734, 6.151, 0.639], [9.127, 4.735, 1.255], [4.365, 9.875, 4.772], [9.042, 8.791, 8.618], [0.174, 6.719, 4.196], [5.618, 7.81, 7.833], [9.576, 8.359, 2.488], [4.184, 5.054, 8.456], [8.465, 9.538, 0.809], [5.892, 5.674, 5.293], [7.829, 1.09, 7.518], [4.562, 2.195, 4.571], [3.231, 5.943, 3.202], [3.616, 2.218, 3.547], [9.689, 7.574, 8.986], [1.816, 9.476, 0.828], [1.884, 4.474, 4.723], [5.398, 3.266, 5.174], [4.513, 1.902, 8.744], [7.167, 7.486, 1.061], [1.525, 5.384, 5.776], [6.478, 8.557, 3.226], [3.521, 5.547, 1.894], [3.374, 5.07, 7.421], [0.052, 7.081, 6.621], [2.925, 8.509, 3.529], [9.358, 8.162, 6.293], [2.027, 5.312, 7.088], [1.357, 3.681, 0.002], [8.245, 3.665, 1.124], [7.866, 3.202, 9.898], [3.042, 7.276, 3.579], [9.545, 7.938, 3.915], [6.224, 4.705, 3.165], [4.171, 5.087, 9.871], [8.241, 0.029, 6.688], [7.144, 1.46, 1.279], [4.893, 2.281, 7.388], [2.782, 0.312, 0.285], [4.694, 1.02, 5.304], [9.856, 4.852, 2.53], [7.616, 2.282, 6.824], [7.5, 0.209, 1.709], [0.36, 6.033, 2.894], [4.54, 0.489, 8.75], [8.411, 9.754, 9.467], [1.627, 2.545, 0.744], [2.839, 1.053, 3.271], [3.909, 9.792, 9.729], [7.197, 6.414, 8.759], [4.877, 10.045, 7.46], [8.648, 4.126, 6.262], [2.937, 4.632, 3.858], [1.124, 5.581, 8.247], [2.188, 8.115, 0.904], [5.097, 8.754, 6.878], [3.875, 2.531, 9.861], [9.017, 8.627, 5.008], [7.104, 9.788, 3.059], [7.949, 3.564, 7.364], [5.85, 5.704, 6.647], [8.208, 9.85, 5.228], [3.328, 3.543, 2.975], [5.107, 8.767, 5.432], [4.084, 3.808, 0.427], [3.683, 4.11, 1.771], [6.175, 6.705, 4.425], [0.263, 6.75, 8.017], [6.426, 6.649, 7.595], [5.937, 8.053, 4.508], [6.64, 7.248, 9.838], [7.534, 1.824, 10.003], [0.504, 6.324, 5.515], [5.0, 1.072, 6.657], [9.466, 7.088, 0.28], [7.878, 0.873, 8.967], [6.328, 6.206, 3.076], [2.765, 1.751, 0.283], [8.911, 5.685, 0.234], [8.09, 5.382, 9.172]], "Si": [[1.183, 1.798, 2.5], [7.221, 2.251, 4.866], [7.147, 3.093, 2.5], [0.355, 3.639, 3.863], [0.146, 9.944, 1.729], [0.72, 7.253, 1.584]]}}, "run_times": ["melt and quenches on learned NEPs in LAMMPS, and an anneal on PET-MAD-S 1.6, 6 runs (100 atoms): 3,461 to 6,234 s each on 4 vCPUs (AMD EPYC, Intel Xeon).", "r²SCAN+rVV10 relaxation in VASP, 5 runs (100 atoms): 261 to 769 s each on 16 vCPUs (AMD EPYC, Intel Xeon).", "a step, with no result, 4 runs: 50 to 68 s each on 16 vCPUs (AMD EPYC, Intel Xeon).", "r²SCAN+rVV10 elastic constants in VASP, 5 runs (100 atoms): 740 to 1,098 s each on 16 vCPUs (AMD EPYC).", "HSE06 levels in VASP, 4 runs (100 atoms): 67 to 102 s each on 16 vCPUs (AMD EPYC, Intel Xeon).", "r²SCAN optical spectrum in VASP, 4 runs (100 atoms): 204 to 445 s each on 16 vCPUs (AMD EPYC, Intel Xeon)."]}